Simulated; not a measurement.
{"formula": "LiBiMnCl6", "space_group": "P-31c", "property": "band gap", "method": {"name": "HSE06, without phonons or spin–orbit coupling, but for the values that name the coupling", "program": "dft", "known_error": "In our tests on 44 magnetic insulators of 3d metals, HSE06 missed the measured gap, mostly an edge of absorption, by 0.7 eV on average, and was usually too wide."}, "notes": ["Excitations within a partly filled d shell can absorb light far below this gap.", "That is with the moments along c, and is only an estimate, since a magnet's band edges may be other states in the two methods.", "The remaining notes are on the crystal's structure and ground state.", "r²SCAN+U+rVV10 can choose the wrong magnetic order, or give one to a crystal that really has none."], "values": {"band_gap_eV": 4.63, "gap_type": "indirect", "valence_top_at": "M", "conduction_bottom_at": "A", "least_direct_gap_eV": 4.71, "least_direct_gap_at": "Γ", "band_gap_with_spin_orbit_eV": 3.69, "sizes_of_the_largest_moments_within_atomic_spheres_μB": {"Mn": 4.5}}, "structure": {"cell": {"a": 6.568, "c": 11.566}, "sites": [["Li", "2b", 0, 0, 0], ["Bi", "2c", "1/3", "2/3", 0.25], ["Mn", "2d", "2/3", "1/3", 0.25], ["Cl", "12i", 0.0212, 0.3463, 0.6232]], "relaxed_in": "r²SCAN+U+rVV10 (U = 1.7 eV on Mn)", "starting_structure": "a calculated one from the Alexandria database"}, "ground_state": {"method": "r²SCAN+U+rVV10", "program": "dft", "energy_above_hull_meV_per_atom": 20, "band_gap_eV": 3.95, "band_gap_with_spin_orbit_eV": 3.01, "magnetic_order": "antiferromagnetic"}, "notes_on_the_results": {"notes": ["The gap with spin–orbit coupling is HSE06's, less the 0.94 eV that the coupling takes from the gap in r²SCAN+U+rVV10 on this structure."]}, "run_times": {"this_property": ["HSE06 single point with band energies (18 atoms, 18 k-points, bands at 3 k-points, spin-polarised): 2.2 min on 16 vCPUs (Intel Xeon)."]}}